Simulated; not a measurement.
{"formula": "Cs3NpSb2Te6", "space_group": "C2/m", "property": "magnetic ordering temperature, exchange couplings and magnons", "method": {"name": "r²SCAN+rVV10 fit to collinear orders' energies, with a classical Monte Carlo", "program": "The DFT code and UppASD 6.0.2", "known_error": "Our tests had too few crystals with such spins to give its error."}, "notes": ["These values belong to the calculated collinear order, which may well not be the real one, and another order would have others.", "The couplings are from the energies of collinear orders, with the relaxed crystal held. 10 runs were made, in cells of up to 24 atoms. The k-meshes have 12 points.", "The Curie–Weiss temperature is much rougher than an ordering temperature, and can have the wrong sign where couplings compete.", "With the same couplings, quantum spins S would have mean-field and Curie–Weiss temperatures (S + 1)/S times as large as these classical ones.", "The remaining notes are on the crystal's structure and ground state.", "A partly filled 5f shell has several states in r²SCAN, and a calculation can end in one that is up to 0.1 eV per atom above the lowest, with another gap and another ranking of the magnetic orders.", "The ground state's moments on neptunium are the spins alone, without the orbital moments that spin–orbit coupling brings. The real moments on neptunium, and their order, may be quite different, or they may vanish.", "With moments on an open 5f shell, the gap in r²SCAN+rVV10 was typically one to two thirds of HSE06's in our tests, both without spin–orbit coupling, which may narrow them.", "With spin–orbit coupling a gap in r²SCAN+rVV10 is usually too narrow, so it needn't be nearer the real one than the gap without.", "r²SCAN+rVV10 can choose the wrong magnetic order, or give one to a crystal that really has none."], "caution": "Some of these results are doubtful; see the notes after them.", "structure": {"cell": {"a": 7.876, "b": 13.641, "c": 9.248, "beta": 106.51}, "sites": [["Cs", "2a", 0, 0, 0], ["Cs", "4g", 0, 0.3366, 0], ["Np", "2d", 0, 0.5, 0.5], ["Sb", "4h", 0, 0.1669, 0.5], ["Te", "4i", 0.223, 0, 0.6906], ["Te", "8j", 0.2345, 0.3298, 0.6923]], "relaxed_in": "r²SCAN+rVV10", "starting_structure": "a calculated one from the Alexandria database"}, "values": {"neel_temperature_K": null}, "ground_state": {"method": "r²SCAN+rVV10", "program": "dft", "energy_above_hull_meV_per_atom": 5, "magnetic_order": "antiferromagnetic"}, "notes_on_the_results": {"notes": ["Because of the f moments of Np, none of the figures below is given as a value.", "They are fitted to E = −Σ J e·e over pairs of unit vectors, so a positive J favours parallel spins. There are 3 couplings, out to 9.2 Å, which take in those of longer bonds. The fit misses the energies by 0.02 meV per spin, where those energies span 0.62 meV per spin. The spins are Np 4.0 μB, by the orders' net moments. Spin–orbit coupling is left out, and the functional describes the f moments of Np badly, so what follows may be far from the truth.", "The chief couplings in meV, each with the first atom's number of such neighbours and how their spins lie: Np–Np −0.16 (2 at 7.88 Å, opposed), −0.13 (4 at 7.88 Å, half opposed), −0.02 (2 at 9.25 Å, parallel).", "All of one atom's couplings add up to: Np +0.27 meV. In such a sum each counts as positive where it favours this order. In the model, parallel spins lie 0.58 meV per spin above this order, with the structure held.", "Cooled in UppASD, the model ends in a spiral or canted state, 0.10 meV per spin below this order. That gain is 41.1% of the cooled state's energy. In that state the Np–Np pairs at 7.88 Å that are parallel in this order have a mean cosine of −0.38, and the Np–Np pairs at 7.88 Å that are opposed in this order have a mean cosine of −0.56.", "In a classical Monte Carlo (UppASD) the cooled state orders at 0.82 K, against 1.8 K in mean field. That state isn't the collinear order that was calculated. The Curie–Weiss temperature is −3.4 K for these classical spins.", "The remaining notes are on the crystal's structure and ground state.", "The spins lie 7.9 Å or more apart and hardly couple, so they would be paramagnetic at all but the lowest temperatures.", "The ground state's band edges weren't searched for again with spin–orbit coupling, so its gap with that may be too wide."]}, "run_times": {"this_property": ["r²SCAN+rVV10 single point, 10 runs (24 atoms, 12 k-points, spin-polarised): 64 s to 2.4 min each on 16 vCPUs (Intel Xeon), summing to 16 min.", "UppASD, classical Heisenberg Monte Carlo temperature scan with the model's ground state (2 spins and 8 couplings per cell, supercells of some thousands of spins): 28 s on 16 vCPUs (AMD EPYC).", "Together these used 4.4 vCPU-hours."]}}